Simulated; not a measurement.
{"formula": "BaSrAg2Se2F2", "space_group": "P4mm", "property": "surface energy and band edges", "of": {"face": "(1 0 1)", "terminations": ["Ba, with AgF at 0.61 Å beneath it as cut", "Sr, with AgF at 0.58 Å beneath it as cut"]}, "method": {"name": "r²SCAN on a slab", "program": "dft"}, "notes": ["The cut breaks 4.5 Ag–Se (2.77 to 2.78 Å), 4.5 Ba–Se (3.37 Å), 4.5 Sr–Se (3.34 Å), 2.3 Ba–F (2.65 Å) and 2.3 Sr–F (2.50 Å) bonds per nm², besides 4.5 Ag–Ag (3.01 Å) contacts, for the two new faces together.", "The slab's two sides differ, so its energy and stress are their means, and any pair of numbers is in the order of the terminations.", "The slab is bare and stoichiometric. A learned potential (PET-OMat) chose its cut.", "The remaining notes are on the crystal's structure and ground state.", "r²SCAN puts Cu's and Ag's filled d levels too high, so such a compound's gap is typically 0.6 to 1.1 eV too narrow, and can close."], "caution": "Some of these results are doubtful; see the notes after them.", "values": {"mean_surface_energy_J_per_m2": null, "ionisation_energy_eV": null, "electron_affinity_eV": null}, "structure": {"cell": {"a": 4.256, "c": 9.424}, "sites": [["Ag", "2c", 0.5, 0, 0], ["Ba", "1a", 0, 0, 0.3513], ["Sr", "1b", 0.5, 0.5, 0.6582], ["Se", "1a", 0, 0, 0.8124], ["Se", "1b", 0.5, 0.5, 0.1905], ["F", "2c", 0.5, 0, 0.5182]], "relaxed_in": "r²SCAN", "starting_structure": "a calculated one from the Open Quantum Materials Database", "slab": {"atoms": 40, "thickness_A": 19.4, "surface_cell": {"a": 4.26, "b": 10.34, "gamma": 90.0}}}, "ground_state": {"method": "r²SCAN", "program": "dft", "energy_above_hull_meV_per_atom": 7, "magnetic_order": "none"}, "notes_on_the_results": {"notes": ["Those differ slightly, which adds to the error of any difference between the runs, and can by itself fail a check.", "As cut, the slab has an electric field inside, from a polar cut or from charge that passes between its sides, and it wasn't relaxed. Another termination of this face needn't have one. Such a field tilts a slab's levels, and makes its energy depend on its thickness. So its figures are unreliable, and none is given as a value."], "on_the_method": {"known_error": "None applies, since it gives no value."}}, "run_times": {"this_property": ["The learned potential PET-OMat, first guess at the structure, which DFT may not use (8 atoms): 10 s on 4 vCPUs (AMD EPYC).", "The learned potential PET-OMat, screening and relaxations of candidate slabs, 5 runs (at most 128 atoms): from 26 s (1 face) to 5.6 min (12 faces) on 16 vCPUs (AMD EPYC), summing to 9.8 min.", "r²SCAN single point, 9 runs: from 21 s (16 atoms, 567 k-points) to 2.2 min (48 atoms, 81 k-points, cell with vacuum) on 16 vCPUs (AMD EPYC), summing to 7.0 min.", "r²SCAN single point, 7 runs: from 12 s (8 atoms, 70 k-points) to 50 s (24 atoms, 15 k-points, cell with vacuum) on 4 vCPUs (AMD EPYC), summing to 2.6 min.", "r²SCAN relaxation in a fixed cell, 2 runs (8 k-points, cell with vacuum): 22 s (24 atoms, 6 steps) and 42 s (40 atoms, 7 steps) on 16 vCPUs (AMD EPYC).", "r²SCAN single point with band energies (40 atoms, 15 k-points, bands at 21 k-points, cell with vacuum): 58 s on 16 vCPUs (AMD EPYC).", "r²SCAN single point with band energies, 2 runs (8 atoms, bands at 1 k-point): 10 s (64 k-points) and 10 s (75 k-points) on 4 vCPUs (AMD EPYC).", "HSE06 single point (8 atoms, 64 k-points): 14 s on 16 vCPUs (AMD EPYC).", "HSE06 single point (24 atoms, 6 k-points, cell with vacuum): 59 s on 16 vCPUs (AMD EPYC).", "r²SCAN single point, 4 runs (cell with vacuum): from 79 s (32 atoms, 81 k-points) to 3.9 min (48 atoms, 81 k-points) on 16 vCPUs (AMD EPYC), summing to 10 min.", "r²SCAN relaxation in a fixed cell, 3 runs (cell with vacuum): from 1.7 min (32 atoms, 9 k-points, 4 steps) to 12 min (48 atoms, 36 k-points, 4 steps) on 16 vCPUs (AMD EPYC), summing to 16 min.", "r²SCAN single point with band energies (48 atoms, 81 k-points, bands at 10 k-points, cell with vacuum): 5.1 min on 16 vCPUs (AMD EPYC).", "Together these used 14 vCPU-hours.", "These runs were for 7 cuts of its faces together."]}}